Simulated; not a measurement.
{"formula": "Ti2Ta3Si4", "space_group": "P2_1/c", "property": "electric field gradients and quadrupole couplings", "method": {"name": "r²SCAN", "program": "dft", "known_error": "In our tests on 74 crystals, 83 quadrupole couplings of various elements lay typically 10% from the measured ones, and within 25% four times in five, though small ones can be far off."}, "notes": ["The gradients are for atoms at rest. Vzz is the tensor's principal value of largest size. A coupling is the size of eQVzz/h, for the isotope's tabulated quadrupole moment Q (Stone, IAEA, INDC(NDS)-0833, 2021). A site's number counts its element's sites in the structure's order.", "Spin–orbit coupling is left out, which can move the gradients at and beside Ta. In our tests it moved some heavy elements' by next to nothing, and Bi's in Bi₂Se₃ by over half."], "caution": "Some of these results are doubtful; see the notes after them.", "structure": {"cell": {"a": 6.729, "b": 6.756, "c": 6.54, "beta": 109.35}, "sites": [["Ti", "4e", 0.3159, 0.1702, 0.4431], ["Ta", "2a", 0, 0, 0], ["Ta", "4e", 0.2491, 0.6816, 0.2555], ["Si", "4e", 0.0218, 0.1283, 0.631], ["Si", "4e", 0.4252, 0.5278, 0.649]], "relaxed_in": "r²SCAN", "starting_structure": "a guess, made by putting other elements into a known structure and scaling its cell"}, "values": {"sites": {"Ti": {"Vzz_1e21_V_per_m2": 1.81, "asymmetry": 0.26, "Vzz_axis": "at 77° to its shortest bond (to Si)", "isotope": "49Ti", "quadrupole_coupling_size_MHz": 10.8, "highest_NQR_line_MHz": 2.31}, "Ta1": {"Vzz_1e21_V_per_m2": 17.8, "asymmetry": 0.35, "isotope": "181Ta", "quadrupole_coupling_size_MHz": 1365, "highest_NQR_line_MHz": 289}, "Ta2": {"Vzz_1e21_V_per_m2": 10.4, "asymmetry": 0.85, "isotope": "181Ta", "quadrupole_coupling_size_MHz": 797, "highest_NQR_line_MHz": 158}, "Si1": {"Vzz_1e21_V_per_m2": 3.32, "asymmetry": 0.7}, "Si2": {"Vzz_1e21_V_per_m2": -4.02, "asymmetry": 0.35}}}, "ground_state": {"method": "r²SCAN", "program": "dft", "energy_above_hull_meV_per_atom": 23, "magnetic_order": "none"}, "notes_on_the_results": {"notes": ["At Ta1, Ta2, Si1 and Si2, a coarser mesh of k-points may change the gradient by up to a quarter, or by 0.04 × 10²¹ V/m² where it is small.", "Where the asymmetry is near 1, Vzz's sign and axis say little."]}, "run_times": {"this_property": ["r²SCAN single point with electric field gradients, 2 runs (18 atoms): 25 s (336 k-points) and 57 s (650 k-points) on 16 vCPUs (Intel Xeon)."]}}